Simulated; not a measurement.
{"formula": "NbRhIrIn", "space_group": "I-4m2", "property": "orbital make-up of the electronic states", "method": {"name": "r²SCAN, with Löwdin's projections of the states", "program": "our DFT code", "known_error": "In our tests on 61 crystals, our DFT code and VASP agreed within 0.05 eV on a centre and 1 point on a share nine times in ten, but another choice of orbitals often changes a share by 10 to 60% of itself, and typically moves a centre by 0.1 eV, or by 0.3 for an early metal's d and 0.7 for a metal's p."}, "notes": ["Our DFT code projects the states on free atoms' orbitals, made orthogonal by Löwdin's method, and our own script averages over energy, so counts and shares are approximate.", "A shell's centre is the mean energy of the middle 80% of its filled states, over all its element's atoms, and its marks are the means around their 10% and 90% points. Its count includes its share of the bonds, so a formally empty shell has one too.", "Energies are from the Fermi level, and states are counted down to −12 eV, or −17 for Nb 4d, In 5s and In 5p. A shell may have gaps between its marks, so its centre is a mean and needn't be a level. Weight in a distant band can pull a mark far out, and the centre too.", "Densities of states are of both spins, and are converged to about 5%, except beside narrow peaks and in dips. Those at the Fermi level are averaged over about 0.1 eV, so beside a steep edge they take in its tail.", "The rest of the states lies in shells that aren't named, such as most elements' outer s, or in no orbital, as between the atoms. Most metals' empty p shells aren't projected on, so their neighbours' counts and shares take in part of that weight.", "These states are calculated without spin–orbit coupling, which would split In 5p and Ir 5d."], "structure": {"cell": {"a": 4.15, "c": 7.499}, "sites": [["Nb", "2a", 0, 0, 0], ["Rh", "2c", 0, 0.5, 0.25], ["Ir", "2d", 0, 0.5, 0.75], ["In", "2b", 0, 0, 0.5]], "relaxed_in": "r²SCAN", "starting_structure": "a calculated one from the Alexandria database"}, "values": {"filled_shells": {"Nb 4d": {"electrons_per_atom": 4.1, "centre_eV": -3.44, "lower_mark_eV": -6.1, "upper_mark_eV": -1.0}, "Rh 4d": {"electrons_per_atom": 8.3, "centre_eV": -3.12, "lower_mark_eV": -5.1, "upper_mark_eV": -1.5}, "Ir 5d": {"electrons_per_atom": 8.0, "centre_eV": -3.4, "lower_mark_eV": -5.2, "upper_mark_eV": -1.6}, "In 5s": {"electrons_per_atom": 1.1, "centre_eV": -7.36, "lower_mark_eV": -9.0, "upper_mark_eV": -2.5}, "In 5p": {"electrons_per_atom": 2.3, "centre_eV": -4.11, "lower_mark_eV": -6.5, "upper_mark_eV": -1.2}}, "states_at_the_fermi_level_per_eV_per_atom": 0.35, "mean_states_per_eV_per_atom_in_ranges_from_the_fermi_level": {"−1.5 to 0 eV": 0.41, "−0.3 to 0 eV": 0.22, "0 to 0.3 eV": 0.64, "0 to 1.5 eV": 0.93}, "shares_at_the_fermi_level_percent": {"Nb 4d": 45, "Rh 4d": 25, "Ir 5d": 18, "In 5p": 8, "the rest": 4}, "states_at_the_fermi_level_per_eV_per_atom_of_its_element": {"Nb 4d": 0.63, "Rh 4d": 0.35, "Ir 5d": 0.26, "In 5s": 0.004, "In 5p": 0.1}}, "ground_state": {"method": "r²SCAN", "program": "our DFT code", "energy_above_hull_meV_per_atom": 66, "magnetic_order": "none"}, "notes_on_the_results": {"notes": ["Within 1.5 eV of the Fermi level the density of states, per eV and atom and averaged over about 0.1 eV, is highest (1.63) at +0.95 eV. It stays above half of that from +0.68 to +1.23 eV. Within 1.5 eV of the Fermi level it is lowest (0.21) at −0.15 eV."]}, "run_times": {"this_property": ["Our DFT code, r²SCAN single point with density of states (4 atoms, 10×10×10 k-mesh, 18×18×18 k-mesh for the density of states): 96 s on 4 vCPUs (Intel Xeon)."]}}